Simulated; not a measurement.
{"formula": "CaLaIn6", "space_group": "P4/mmm", "property": "orbital make-up of the electronic states", "method": {"name": "r²SCAN, with Löwdin's projections of the states", "program": "our DFT code", "known_error": "In our tests on 61 crystals, our DFT code and VASP agreed within 0.05 eV on a centre and 1 point on a share nine times in ten, but another choice of orbitals often changes a share by 10 to 60% of itself, and typically moves a centre by 0.1 eV, or by 0.3 for an early metal's d and 0.7 for a metal's p."}, "notes": ["Our DFT code projects the states on free atoms' orbitals, made orthogonal by Löwdin's method, and our own script averages over energy, so counts and shares are approximate.", "A shell's centre is the mean energy of the middle 80% of its filled states, over all its element's atoms, and its marks are the means around their 10% and 90% points. Its count includes its share of the bonds, so a formally empty shell has one too.", "Energies are from the Fermi level, and states are counted down to −12 eV, or −17 for La 5d, In 5s and In 5p. A shell may have gaps between its marks, so its centre is a mean and needn't be a level. Weight in a distant band can pull a mark far out, and the centre too.", "Densities of states are of both spins, and are converged to about 5%, except beside narrow peaks and in dips. Those at the Fermi level are averaged over about 0.1 eV, so beside a steep edge they take in its tail.", "The rest of the states lies in shells that aren't named, such as most elements' outer s, or in no orbital, as between the atoms. Most metals' empty p shells aren't projected on, so their neighbours' counts and shares take in part of that weight.", "The empty d shell of Ca is projected on for the shares, and not for the counts.", "The d shells of Ca and La are wide enough to take in part of the neighbours' states, so their weight in the filled states and at the Fermi level can be too high.", "The f shell of La is empty in the free atom, so its count is mixed in from other states, and its weight in the filled states and at the Fermi level depends much on the projection.", "These states are calculated without spin–orbit coupling, which would split In 5p."], "values": {"filled_shells": {"La 5d": {"electrons_per_atom": 2.5, "centre_eV": -2.17, "lower_mark_eV": -5.7, "upper_mark_eV": -0.4}, "La 4f": {"electrons_per_atom": 0.1, "centre_eV": -1.19, "lower_mark_eV": -3.8, "upper_mark_eV": -0.1}, "In 5s": {"electrons_per_atom": 1.2, "centre_eV": -5.14, "lower_mark_eV": -7.8, "upper_mark_eV": -1.9}, "In 5p": {"electrons_per_atom": 2.0, "centre_eV": -2.61, "lower_mark_eV": -6.7, "upper_mark_eV": -0.5}}, "states_at_the_fermi_level_per_eV_per_atom": 0.54, "mean_states_per_eV_per_atom_in_ranges_from_the_fermi_level": {"−1.5 to 0 eV": 0.55, "−0.3 to 0 eV": 0.47, "0 to 0.3 eV": 0.57, "0 to 1.5 eV": 0.49}, "shares_at_the_fermi_level_percent": {"In 5p": 50, "La 5d": 17, "In 5s": 15, "Ca 3d": 10, "La 4f": 4, "the rest": 3}, "states_at_the_fermi_level_per_eV_per_atom_of_its_element": {"Ca 3d": 0.45, "La 5d": 0.74, "La 4f": 0.16, "In 5s": 0.11, "In 5p": 0.36}}, "structure": {"cell": {"a": 4.735, "c": 9.415}, "sites": [["Ca", "1a", 0, 0, 0], ["La", "1b", 0, 0, 0.5], ["In", "1c", 0.5, 0.5, 0], ["In", "1d", 0.5, 0.5, 0.5], ["In", "4i", 0, 0.5, 0.2436]], "relaxed_in": "r²SCAN", "starting_structure": "a calculated one from the Alexandria database"}, "ground_state": {"method": "r²SCAN", "program": "our DFT code", "energy_above_hull_meV_per_atom": 30, "magnetic_order": "none"}, "notes_on_the_results": {"notes": ["Within 1.5 eV of the Fermi level the density of states, per eV and atom and averaged over about 0.1 eV, is highest (0.73) at −1.35 eV. It stays above half of that from −2.23 to +0.38 eV, which reaches beyond those 1.5 eV. Within 1.5 eV of the Fermi level it is lowest (0.32) at +0.45 eV."]}, "run_times": {"this_property": ["Our DFT code, r²SCAN single point with density of states, 2 runs (8 atoms, 256 k-points, 1,372-point k-mesh for the density of states): 14 to 15 s each on 16 vCPUs (AMD EPYC).", "Of these, the runs added for the analysis of the shells (methods run: r²SCAN) used 3.7 vCPU-minutes.", "Of these, the runs added for the analysis of the Fermi level (methods run: r²SCAN) used 4.0 vCPU-minutes.", "A calculation may also rest on runs that weren't added for it."]}}